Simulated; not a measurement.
{"formula": "BaLaAuSe3", "space_group": "Cmcm", "property": "band gap", "method": {"name": "HSE06, without phonons or spin–orbit coupling, but for the values that name the coupling", "program": "dft", "known_error": "In our tests on 150 semiconductors to which it gave 1 to 4 eV, HSE06 missed the measured gap by 0.3 eV on average, and was up to about 1 eV too narrow in ionic ones."}, "notes": ["The change that spin–orbit coupling makes to the gap is from HSE06 made self-consistent with it.", "In our tests on 16 gaps under 4 eV, HSE06 with the coupling was 0.2 eV narrower than measured on average, and it can be 1 eV narrower in an ionic crystal.", "Coordinates of k are in the reciprocal axes of the conventional cell."], "structure": {"cell": {"a": 4.333, "b": 14.15, "c": 11.041}, "sites": [["Ba", "4c", 0, 0.2496, 0.25], ["La", "4a", 0, 0, 0], ["Au", "4c", 0, 0.5336, 0.25], ["Se", "4c", 0, 0.9194, 0.25], ["Se", "8f", 0, 0.3569, 0.5598]], "relaxed_in": "r²SCAN+rVV10", "starting_structure": "a calculated one from the Open Quantum Materials Database"}, "values": {"band_gap_eV": 2.11, "gap_type": "indirect", "valence_top_at": "Γ", "conduction_bottom_at": "zone-boundary point k = (0, 1, 0)", "least_direct_gap_eV": 2.25, "least_direct_gap_at": "Γ", "band_gap_with_spin_orbit_eV": 2.04, "least_direct_gap_with_spin_orbit_eV": 2.16}, "ground_state": {"method": "r²SCAN+rVV10", "program": "dft", "energy_above_hull_meV_per_atom": 9, "band_gap_eV": 1.73, "band_gap_with_spin_orbit_eV": 1.68, "magnetic_order": "none"}, "run_times": {"this_property": ["HSE06 single point with band energies, 2 runs (12 atoms): 17 s (12 k-points, bands at 1 k-point) and 32 s (24 k-points, bands at 4 k-points) on 16 vCPUs (AMD EPYC).", "HSE06+SOC single point with band energies (12 atoms, 12 k-points, bands at 1 k-point): 70 s on 32 vCPUs (AMD EPYC).", "Together these used 50 vCPU-minutes."]}}